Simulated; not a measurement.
{"formula": "CoC34O4", "space_group": "R-3m", "property": "refractive index and optical absorption", "method": {"name": "r²SCAN+rVV10 by independent particles, moved to HSE06's gap, without excitons, local fields, phonons or spin–orbit coupling", "program": "dft", "known_error": "In our tests on three crystals of molecules or rare-gas atoms the refractive index was 6 to 9% too high, partly because their relaxed cells are denser than the measured ones."}, "notes": ["The onsets rest on HSE06's gap, which is too narrow in such crystals, and leave out excitons, which lower a real edge and so take back much of that error, or reverse it. In our two tests, that gap lay 0.3 and 0.4 eV above the measured edge of absorption.", "Coordinates of k are in the reciprocal axes of the conventional cell."], "caution": "Some of these results are doubtful; see the notes after them.", "structure": {"cell": {"a": 12.035, "c": 21.381}, "sites": [["Co", "6c", 0, 0, 0.0628], ["C", "6c", 0, 0, 0.1445], ["C", "18h", 0.0852, 0.9148, 0.9428], ["C", "18h", 0.1431, 0.8569, 0.588], ["C", "18h", 0.1672, 0.8328, 0.5273], ["C", "36i", 0.0015, 0.1184, 0.3486], ["C", "36i", 0.0137, 0.2216, 0.6122], ["C", "36i", 0.0138, 0.4095, 0.155], ["C", "36i", 0.0389, 0.4593, 0.0919], ["O", "6c", 0, 0, 0.1979], ["O", "18h", 0.14, 0.86, 0.9416]], "relaxed_in": "r²SCAN+rVV10", "starting_structure": "a measured one from the Crystallography Open Database"}, "values": {"refractive_index_at_long_wavelengths": 2.38, "electronic_permittivity": 5.67, "refractive_index_at_589_nm": 2.74, "refractive_index_at_589_nm_by_polarisation": {"across c": 2.72, "along c": 2.77}, "birefringence_at_long_wavelengths": 0.027, "birefringence_at_589_nm": 0.044, "abbe_number": null, "onset_of_direct_absorption_at_1_per_μm_eV": 1.92, "onset_above_band_gap_eV": 0.18, "onset_of_direct_absorption_at_10_per_μm_eV": 3.07, "direct_absorption_at_589_nm_per_μm": 3.8, "efficiency_of_an_ideal_solar_cell_0.5_μm_thick_by_direct_absorption_percent": 19.6}, "ground_state": {"method": "r²SCAN+rVV10", "program": "dft", "energy_above_hull_meV_per_atom": 407, "magnetic_order": "none"}, "notes_on_the_results": {"notes": ["Every transition is moved up by 0.48 eV, which makes the least direct gap 1.77 eV, as in HSE06. The band gap in HSE06 is 1.74 eV, and without phonons nothing is absorbed between the two.", "The transition across r²SCAN+rVV10's least direct gap, at the zone-boundary point k = (0, 0.5, 1), is forbidden or nearly so: its Kane energy 2|p|²/m is under 0.01 eV. The first transition at that point whose mean Kane energy is 1 eV or more lies 1.41 eV higher.", "The polarisations' onsets lie close together: their spread, from where one reaches 1 per μm to where all do, is 0.02 eV.", "Up to 9 eV, the mean ε₂, smoothed by 0.1 eV, has 7 peaks, of which the lowest in energy and the most prominent are 0.98 at 2.2 eV, 15 at 3.4 eV, 6.8 at 4.5 eV and 4.7 at 5.6 eV.", "Light of 589 nm lies above the direct gap, so the index there is the real part of a complex one, which we haven't tested and which can change fast with the wavelength. The mean index rises by 0.1264 from 656 to 486 nm, for an Abbe number of 13.7, which doesn't count, since the crystal absorbs at or near those wavelengths.", "Sunlight (AM1.5G) offers 21.3 mA/cm² above the band gap of 1.74 eV, of which a film 500 nm thick on a mirror, with no reflection at its front, absorbs 14.8. With only the radiative loss of a perfect absorber with that gap, a film's efficiency would be 19.6%.", "If this gap lies between the filled and the empty d levels of Co, HSE06 may overstate it, since in pyrite it sets such levels over 1 eV farther apart than GW does (Zhang and Jiang, 2021, Front. Chem. 9, 747972). The onsets would then be too high, and the index too low.", "The remaining notes are on the crystal's structure and ground state.", "In an intermetallic compound, boride, carbide or silicide of a transition metal, the gap in r²SCAN+rVV10 can be too wide as well as too narrow."]}, "run_times": {"this_property": ["HSE06 single point with band energies (78 atoms, 3×3×3 k-mesh, bands at 3 k-points): 1.9 min on 32 vCPUs (Intel Xeon).", "r²SCAN+rVV10 single point with independent-particle optics (78 atoms, 3×3×3 k-mesh, 391 bands, k·p interpolation between the k-points): 1.7 min on 16 vCPUs (Intel Xeon).", "r²SCAN+rVV10 single point with independent-particle optics (78 atoms, 3×3×3 k-mesh, 1 k-point for the optics, 105 empty bands): 70 s on 16 vCPUs (Intel Xeon).", "Together these used 1.8 vCPU-hours."]}}